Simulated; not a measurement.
{"formula": "VS2", "space_group": "Fmm2", "property": "band gap", "method": {"name": "HSE06, without phonons or spin–orbit coupling", "program": "dft", "known_error": "In our tests on 44 magnetic insulators of 3d metals, HSE06 missed the measured gap, mostly an edge of absorption, by 0.7 eV on average, and was usually too wide."}, "notes": ["Whether the gap is direct is judged in the zone of the magnetic cell, which is twice as large as the crystal's primitive cell and folds its bands.", "HSE06 can open a false gap in a magnetic chalcogenide, pnictide or intermetallic compound of V, Cr, Fe, Co or Ni that is really a metal, or make a real gap far too wide: in one of our tests three times the measured one.", "The remaining notes are on the crystal's structure and ground state.", "r²SCAN+rVV10 can choose the wrong magnetic order, or give one to a crystal that really has none."], "caution": "The crystal's structure or ground state is in some doubt; see the notes after the results.", "values": {"band_gap_eV": 0.73, "gap_type": "indirect", "least_direct_gap_eV": 0.93}, "structure": {"cell": {"a": 3.181, "b": 12.305, "c": 5.487}, "sites": [["V", "4a", 0, 0, 0], ["S", "8c", 0, 0.1203, 0.3336]], "relaxed_in": "r²SCAN+rVV10", "starting_structure": "a calculated one from the Open Quantum Materials Database"}, "ground_state": {"method": "r²SCAN+rVV10", "program": "dft", "energy_above_hull_meV_per_atom": 18, "band_gap_eV": 0.14, "magnetic_order": "antiferromagnetic"}, "notes_on_the_results": {"notes": ["The remaining notes are on the crystal's structure and ground state.", "The crystal's relaxation moved far from the starting structure.", "Calculated moments can open a gap as narrow as this crystal's in one that is really a metal, as r²SCAN's do in TaSe₂, though a real gap may also be wider."]}, "run_times": {"this_property": ["HSE06 single point with band energies, 3 runs (6 atoms, 60 k-points, spin-polarised): from 20 s (bands at 10 k-points) to 22 s (bands at 9 k-points) on 16 vCPUs (AMD EPYC), summing to 63 s.", "PBEsol+U single point, 4 runs (6 atoms, 30 k-points, spin-polarised): 5 to 6 s each on 4 vCPUs (AMD EPYC), summing to 22 s.", "PBEsol+U search for the lowest filling of the orbitals (6 atoms, 30 k-points, spin-polarised, light settings): 19 s on 4 vCPUs (AMD EPYC).", "HSE06 single point with band energies (6 atoms, 60 k-points, bands at 8 k-points, spin-polarised): 98 s on 16 vCPUs (AMD EPYC).", "Together these used 46 vCPU-minutes."]}}